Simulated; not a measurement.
{"formula": "Pd8SnTe2", "space_group": "Cm", "property": "relaxed structure and formation energy", "method": {"name": "r²SCAN", "program": "our DFT code", "known_error": "On alloys and other crystals with few anions or none in our tests, it missed measured formation enthalpies by 0.05 eV per atom and volumes by 1.5% on average. Its competing phases and elements may have used any of our builds. Put on one zero, their energies agreed within 0.13 meV per atom in nine of ten, but about one magnetic run in fifty ended in another state."}, "notes": ["DFT took every step of the relaxation. No distortion of lower symmetry was looked for, except any that an order of spins or orbitals brings, so the crystal may be unstable against one.", "The values with spin–orbit coupling rest on a further run, with no atom moved. All the others leave it out. In our tests on six compounds, our DFT code and VASP differed by 0.01 eV per atom on average in the coupling's effect on the formation energy.", "The hull is built from a list of measured and predicted phases of these elements, in the same method. Most of those were relaxed by a learned potential and then loosely by DFT, which in a few left the potential's cell as it was.", "In our tests the cohesive energies of 22 transition metals missed by 0.4 eV per atom on average, and a compound carries its elements' errors in proportion.", "The states at the Fermi level are averaged over about 0.1 eV.", "A label such as Pd1 counts that element's sites, in the structure's order.", "The formation energy is relative to fcc Pd (ferromagnetic in r²SCAN, unlike the real metal; the moments lower that metal by about 10 meV per Pd atom), grey Sn and trigonal Te."], "structure": {"cell": {"a": 7.67, "b": 12.926, "c": 4.514, "beta": 121.94}, "sites": [["Pd", "2a", 0, 0, 0], ["Pd", "2a", 0.2958, 0, 0.7547], ["Pd", "4b", 0.1488, 0.3812, 0.0313], ["Pd", "4b", 0.3414, 0.1594, 0.2234], ["Pd", "4b", 0.3641, 0.2967, 0.7376], ["Sn", "2a", 0.6046, 0, 0.4933], ["Te", "4b", 0.0646, 0.1603, 0.43]], "relaxed_in": "r²SCAN", "before_relaxation": {"source": "a calculated one from the Alexandria database", "space_group": "Cm", "cell": {"a": 7.697, "b": 13.053, "c": 4.579, "beta": 122.41}, "sites": [["Pd", "2a", 0, 0, 0], ["Pd", "2a", 0.2863, 0, 0.7545], ["Pd", "4b", 0.1398, 0.3807, 0.0245], ["Pd", "4b", 0.3327, 0.1603, 0.2188], ["Pd", "4b", 0.3559, 0.298, 0.7327], ["Sn", "2a", 0.599, 0, 0.491], ["Te", "4b", 0.0573, 0.1606, 0.4267]]}}, "values": {"formation_energy_eV_per_atom": -0.344, "energy_above_hull_meV_per_atom": 32, "cohesive_energy_eV_per_atom": 4.03, "band_gap_eV": 0.0, "states_at_fermi_level_per_eV_per_atom": 0.35, "unenhanced_sommerfeld_coefficient_mJ_per_K2_per_mol_of_atoms": 0.83, "density_g_per_cm3": 10.71, "volume_Å3_per_atom": 17.26, "magnetic_order": "none", "formation_energy_with_spin_orbit_eV_per_atom": -0.332, "band_gap_with_spin_orbit_eV": 0.0, "states_at_fermi_level_with_spin_orbit_per_eV_per_atom": 0.36, "dimensions_of_bonding": 3, "is_polar": true, "nearest_neighbours_Å": {"Pd–Te": 2.61, "Pd–Sn": 2.66}, "neighbours": {"Pd1": "1 Sn at 2.66 Å, 2 Te at 2.70 Å and 8 Pd at 2.84 to 3.17 Å [2 more Te at 3.54 Å]", "Pd2": "2 Te at 2.61 Å, 8 Pd at 2.77 to 3.32 Å and 2 Sn at 2.89 and 3.16 Å", "Pd3": "2 Sn at 2.74 and 2.75 Å, 1 Te at 2.76 Å and 9 Pd at 2.77 to 3.17 Å [1 more Te at 3.61 Å]", "Pd4": "1 Sn at 2.68 Å, 3 Te (1 at 2.73, 1 at 2.75 and 1 at 3.05 Å) and 9 Pd at 2.84 to 3.32 Å", "Pd5": "3 Te (1 at 2.62, 1 at 2.63 and 1 at 2.71 Å), 7 Pd at 2.83 to 3.17 Å and 1 Sn at 3.12 Å", "Sn": "11 Pd at 2.66 to 3.16 Å", "Te": "9 Pd at 2.61 to 3.05 Å"}, "lowest_mixture_of_other_formulas": [{"formula": "Pd3Sn", "space_group": "Pm-3m", "share_of_atoms": 0.364, "formation_energy_eV_per_atom": -0.5, "structure_is_from": "the Materials Project"}, {"formula": "Pd3Te2", "space_group": "R32", "share_of_atoms": 0.325, "formation_energy_eV_per_atom": -0.398, "structure_is_from": "OQMD"}, {"formula": "Pd5Te", "space_group": "C2/m", "share_of_atoms": 0.312, "formation_energy_eV_per_atom": -0.208, "structure_is_by_analogy": true}], "energy_above_that_mixture_meV_per_atom": 32}, "notes_on_the_results": {"notes": ["Through their 2 Te, Pd1 and Pd2 each share an edge with 1 Pd, and corners with 14 Pd (Pd–Te–Pd 60 to 168°). Through its 1 Te, Pd3 shares corners with 8 Pd (Pd–Te–Pd 62 to 149°). Through their 3 Te, Pd4 and Pd5 each share edges with 3 Pd, and corners with 18 Pd (Pd–Te–Pd 60 to 168°). That count leaves out Sn.", "Another structure of this formula, one from Alexandria in space group C2/m, lies 17 meV per atom below the crystal. That structure has a formation energy of −0.361 eV per atom and 17.2 Å³ per atom, and is listed with 11 atoms in its primitive cell. On its own mesh of k-points, that structure's gap is zero in r²SCAN.", "No lower state came from starting with parallel spins."]}, "run_times": {"relaxation_and_ground_state": ["The learned potential PET-MAD, first guess at the structure, which DFT may not use (11 atoms): 11 s on 4 vCPUs (AMD EPYC).", "Our DFT code, r²SCAN single point, 4 runs (11 atoms): from 38 s (200 k-points, light settings) to 54 s (54 k-points, spin-polarised) on 4 vCPUs (Intel Xeon), summing to 3.2 min.", "Our DFT code, r²SCAN single point, 6 runs (11 atoms): from 18 s (200 k-points, spin-polarised, light settings) to 46 s (440 k-points) on 16 vCPUs (Intel Xeon), summing to 2.9 min.", "Our DFT code, r²SCAN relaxation, 3 runs (11 atoms): from 15 s (72 k-points, 7 steps) to 36 s (200 k-points, 7 steps) on 16 vCPUs (Intel Xeon), summing to 83 s.", "Our DFT code, r²SCAN single point with band energies (11 atoms, 250 k-points, bands at 346 k-points): 77 s on 16 vCPUs (Intel Xeon).", "Our DFT code, r²SCAN single point with density of states (11 atoms, 112 k-points, 896-point k-mesh for the density of states): 35 s on 16 vCPUs (Intel Xeon).", "Our DFT code, r²SCAN+SOC single point with density of states (11 atoms, 112 k-points, 896-point k-mesh for the density of states): 2.0 min on 16 vCPUs (Intel Xeon).", "Together these used 2.4 vCPU-hours."]}}